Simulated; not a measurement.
{"formula": "NiAl3", "space_group": "Pnma", "property": "core-level shift in X-ray photoemission", "of": {"line": "Ni 2p", "reference": "NiAl, in space group 221"}, "method": {"name": "r²SCAN without spin–orbit coupling, with a core electron lifted to the Fermi level on one atom in a supercell of 32 atoms, and the valence electrons relaxed (ΔSCF). Our own script subtracts the reference crystal's result", "program": "VASP 6.6.1", "known_error": "In our tests on 43 lines of metals it missed the measured shifts by 0.3 eV on average, and Pd's and Pt's in intermetallics were about 0.6 too high."}, "notes": ["A positive shift is a higher binding energy than the reference's. The initial-state part is from the level's depth in the ground state, and the screening part is positive where the hole is screened less well than in the reference. Satellites, vibrations and surfaces are left out.", "The level's depth is from the crystal's own cell, and the screening part from two runs of the supercell with the same settings, with the hole and without. There the hole's atom is a species of its own, and the others may have softer PAW files.", "The reference was calculated at its measured structure."], "structure": {"cell": {"a": 6.587, "b": 7.305, "c": 4.761}, "sites": [["Ni", "4c", 0.1296, 0.25, 0.0558], ["Al", "4c", 0.4902, 0.25, 0.916], ["Al", "8d", 0.1707, 0.5568, 0.8657]], "relaxed_in": "r²SCAN", "starting_structure": "a calculated one from the Materials Project"}, "values": {"binding_energy_from_the_fermi_level_eV": 853.47, "binding_energy_shift_eV": 0.67, "initial_state_part_eV": 0.56, "screening_part_eV": 0.1, "counted_from": "the Fermi level", "reference_counted_from": "the Fermi level"}, "ground_state": {"method": "r²SCAN", "program": "our DFT code", "energy_above_hull_meV_per_atom": 0, "magnetic_order": "none"}, "run_times": {"this_property": ["VASP, r²SCAN ground state with its core levels, 2 runs: 33 s (2 atoms, 8,788 k-points) and 2.9 min (16 atoms, 400 k-points) on 16 vCPUs.", "VASP, r²SCAN ΔSCF core-level binding energy from a ground state and a core-hole run, 2 runs (32 atoms, 4×4×4 k-mesh): 3.7 to 4.6 min each on 16 vCPUs (AMD EPYC).", "Together these used 3.1 vCPU-hours.", "Its runs, timed or not, include those on its reference."]}}